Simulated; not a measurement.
{"formula": "MgZn2S3", "space_group": "Imm2", "property": "point defect", "of": {"defect": "S vacancy", "site": ["S", "4d", 0, 0.1716, 0.2585]}, "method": {"name": "HSE06 supercell at one k-point, with the atoms held where r²SCAN left them after a search in PBEsol, and corrected for its size", "program": "VASP 6.6.1, with our DFT code for the band gap and the permittivities, and pydefect 0.10.1 for the correction", "known_error": "Seven anion vacancies' levels were 0.5 eV from measured ones on average."}, "notes": ["The remaining notes are on the crystal's structure and ground state.", "The gap in r²SCAN is typically 20 to 30% too narrow, by our tests."], "caution": "Some of these results are doubtful; see the notes after them.", "structure": {"cell": {"a": 3.869, "b": 11.63, "c": 5.489}, "sites": [["Mg", "2a", 0, 0, 0], ["Zn", "4d", 0, 0.3315, 0.001], ["S", "2b", 0, 0.5, 0.2335], ["S", "4d", 0, 0.1716, 0.2585]], "relaxed_in": "r²SCAN", "starting_structure": "a calculated one from the Alexandria database"}, "values": {"host_band_gap_eV": 3.69, "stable_charges": [2, 0, -1, -2], "transition_levels": [{"charges": "+2/0", "above_valence_band_eV": 1.93, "below_conduction_band_eV": 1.76}, {"charges": "0/-1", "above_valence_band_eV": 3.34, "below_conduction_band_eV": 0.35}, {"charges": "-1/-2", "above_valence_band_eV": 3.56, "below_conduction_band_eV": 0.13}]}, "ground_state": {"method": "r²SCAN", "program": "our DFT code", "energy_above_hull_meV_per_atom": 21, "magnetic_order": "none"}, "notes_on_the_results": {"notes": ["Charges from +2 to −2 were calculated, in a supercell of 48 atoms whose images lie 9.5 Å apart. There, at one mean-value k-point, away from Γ, VASP relaxed 14 defect structures with PBEsol, and then, with r²SCAN, the best at each charge that the defect held. A relaxation stops, often at its first step in the second functional, once it is predicted to gain under 4 meV more in the first or 8 meV in the second, and that gain is counted. One that runs out of steps may have up to 50 meV left. The size correction (after Kumagai and Oba) uses a static permittivity of 7.7 to 7.9 by axis. Of two sites it is on the one that is lowest at a charge of +2, by 0.26 eV in PBEsol. Its other charges were started only there, and on another site its levels may differ.", "VASP then ran HSE06 on five of the defect's structures and on the perfect cell, with the atoms held. Those are the states that were stable in r²SCAN or might become so, and the hybrid hasn't tested any other charge. The valence-band top is the perfect cell's highest level, moved by r²SCAN's step from its k-point to the true top, and the gap of 3.7 eV is HSE06's by our DFT code.", "As the Fermi level rises through the gap, the defect's charge goes from +2 to 0, then −1, then −2. (+2/0) lies 1.93 eV above the valence-band top and 1.76 eV below the conduction-band bottom. It takes more than one electron at once (negative U), and there the charge +1 lies 0.30 eV higher. (0/−1) lies 3.34 eV above the valence-band top and 0.35 eV below the conduction-band bottom. (−1/−2) lies 3.56 eV above the valence-band top and 0.13 eV below the conduction-band bottom.", "Counting from the valence-band top, the study from r²SCAN's energies, in the same gap, has (+2/0) at 1.90 eV; (0/−1) at 3.27 eV; (−1/−2) at 3.50 eV.", "At a charge of +2, its 3 nearest Zn (at first 2.34 Å away) move about 0.6 Å outwards, and its nearest Mg (at first 2.45 Å away) moves about 0.6 Å outwards. At a charge of 0, its 3 nearest Zn (at first 2.34 Å away) move by up to 0.5 Å outwards and 0.5 Å inwards, and its nearest Mg (at first 2.45 Å away) moves about 0.25 Å inwards. At a charge of −1, with one unpaired electron and 46% of the atoms' spin on two Zn, its 3 nearest Zn (at first 2.34 Å away) move by 0.3 to 0.6 Å inwards, and its nearest Mg (at first 2.45 Å away) moves about 0.4 Å inwards. At a charge of −2, its 3 nearest Zn (at first 2.34 Å away) move about 0.45 Å inwards, and its nearest Mg (at first 2.45 Å away) moves about 0.35 Å inwards.", "That near the conduction-band bottom, and at so high a charge, (−1/−2) may not lie in the gap at all, given the error of the correction for the cell's size.", "The charge −1 is stable by only 0.11 eV, which is within this method's error, so it may not be stable at all. HSE06 often makes so wide a gap too narrow, by a few tenths of an eV or, in the widest, by over 2 eV, so levels may lie further from one edge or both than is given, and one just inside the true gap may be missed.", "Another form of this crystal is 4 meV per atom lower, so this one may be unstable to a distortion that this supercell can't hold."]}, "run_times": {"this_property": ["Our DFT code, r²SCAN single point (6 atoms, 72 k-points): 8 s on 4 vCPUs (AMD EPYC).", "Our DFT code, HSE06 single point (6 atoms, 48 k-points): 18 s on 16 vCPUs (AMD EPYC).", "Our DFT code, r²SCAN single point with band energies (6 atoms, 144 k-points, bands at 4 k-points): 8 s on 4 vCPUs (AMD EPYC).", "Our DFT code, r²SCAN DFPT Γ-point phonons, permittivity and Born charges with their ground state (6 atoms, 72 k-points, further k-points of its own for the field's response): 30 s on 4 vCPUs (AMD EPYC).", "pydefect, finite-size charge corrections, 19 runs: 2 to 3 s each on 4 vCPUs (AMD EPYC), summing to 41 s.", "Its runs, timed or not, include those on the perfect crystal, and the semilocal search for the defect's structures."]}}